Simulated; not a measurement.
{"subject": "Segregation of F as an interstitial to the coherent interface of C54 TiSi2(001) with O-terminated α-quartz SiO2(0001)", "series": ["Guests as interstitials at the coherent interface of C54 TiSi2(001) with O-terminated α-quartz SiO2(0001), in which the guest changes", "F as an interstitial at the interfaces of TiSi2 (C54), in which the other material or the faces that meet changes"], "method": "Plane-wave PAW r²SCAN, at a cutoff of 570 eV, with no spin–orbit coupling, zero-point energy or entropy. The periodic cell has 108 sites and one guest for every 0.59 nm² of the interface, 8.2 Å from its images. Its size is fixed, and its second interface, whose atoms are held, is 12.8 Å away across the TiSi2. The learned potential PET-MAD proposed forms at the interface from 66 starts. r²SCAN relaxed 6 of those forms, mostly the likeliest to be lowest. The perfect crystal, in a cell of 96 sites, was searched likewise. The potential also started the guest on the host's sites, with that atom pushed into a hole or onto the face, and in further holes. Forms that DFT found lower from those are included. Throughout, the perfect crystal included, the guest is an added atom. It may prefer another sort of site, which isn't compared here. A guest beside a vacancy wasn't tried, and a large one may lie lower there. Nor was it tried on the sites of the SiO2 or inside that, where it may lie lower. Relaxations ran to 0.015 eV/Å, looser than the program's default, on 6 k-points with a Gaussian smearing of 0.25 eV. Each energy is a single point on 41 k-points, at a smearing of 0.15 eV, with a search for lower electronic states, extrapolated to no smearing. In those the program solves a few k-points and interpolates to the rest, which isn't its default, and the search's trials take a coarser mesh. The other cells' meshes are about as dense. The other methods are such single points on r²SCAN's lowest structures, scaled to their own volume of TiSi2: PBEsol (510 eV, lengths × 0.996) and RPBE (510 eV, lengths × 1.0114). Neighbours are an element's atoms up to 1.25 times as far as its nearest. A segregation energy is a form's energy less that of the guest's lowest form in the perfect crystal, so a negative one means that the interface binds it. Whether the guest would dissolve or precipitate isn't tested.", "known_errors": "In our tests on 6 cases at interfaces, twice the area moved the lowest segregation energy by 0.04 eV on average (8% of the mean size, and at most 0.11 eV), and the change in the work of separation by 0.07 eV on average (8% of the mean size, and at most 0.18 eV). Harder searches on other potentials found a form over 0.05 eV lower, in the bulk or at the interface, in none of 20 random cases, and on the faces in 4 of 20. None of those tests had a compound wire or SiO2. An added guest in a conducting compound has many forms. ", "lab_check": "Too few measurements could be compared to pass or fail our segregation energies at interfaces. Against the only one, a loosely measured enthalpy at Al's interface with Al₂O₃, r²SCAN bound the guest too weakly, by 57% of the measured size.", "clean_interface": {"method": "r²SCAN", "surface_cells_of_wire_and_partner": [1, 1], "angle_between_their_shortest_lattice_vectors_deg": 0.1, "wire_strain_percent": 0, "partner_principal_strains_percent": [-2.9, -3.4], "wire_thickness_A": 12.8, "partner_thickness_A": 11.4, "wire_atoms_in_a_full_layer": 9, "wire_atoms_added_at_the_interface": -6, "wires_outer_layers": [{"atoms": 3, "spacing_from_the_partners_first_layer_A": 0.36}, {"atoms": 9, "spacing_from_the_partners_first_layer_A": 2.23}], "pairs_across_the_interface": {"Si-O": {"shortest_A": 1.65, "within_2.12_A": {"pairs_per_nm2": 6.8, "mean_A": 1.7}}, "Si-Si": {"shortest_A": 2.88}, "Ti-O": {"shortest_A": 1.94, "within_2.71_A": {"pairs_per_nm2": 11.9, "mean_A": 2.22}}, "Ti-Si": {"shortest_A": 2.91, "within_3.25_A": {"pairs_per_nm2": 3.4, "mean_A": 3.07}}}, "work_of_separation_J_m2": 6.42, "parted_face": "The faces keep the interface's own arrangement or number of atoms, so they aren't both perfect.", "work_of_adhesion_against_a_perfect_face_J_m2": 6.09, "work_of_parting_one_layer_within_the_wire_J_m2": 3.26, "bonds_that_the_partners_bare_face_formed_A": {"O-O": [1.61, 1.61, 1.61]}, "found_by": "learned potentials' searches over translations and the number of the wire's formula units, with the lowest forms relaxed in r²SCAN. The orientation and termination were chosen, and the interface was kept sharp."}, "in_the_perfect_crystal": [{"form": "interstitial", "r²SCAN": {"nearest_site_of_the_clean_cell_A": 1.02, "guest_to_neighbours_A": {"Si": [1.73], "Ti": [1.97, 2.13]}, "guest_Voronoi_volume_A3": 11.0, "largest_move_of_the_host_A": 0.84, "guest_Bader_charge_e": -0.95}}, {"form": "interstitial", "r²SCAN": {"nearest_site_of_the_clean_cell_A": 1.15, "guest_to_neighbours_A": {"Si": [1.77, 2.12], "Ti": [2.27, 2.3]}, "guest_Voronoi_volume_A3": 11.3, "largest_move_of_the_host_A": 0.8, "guest_Bader_charge_e": -0.98, "above_the_lowest_eV": 0.03}}], "at_the_interface": [{"form": "interstitial, 0.3 Å from the plane, towards the SiO2", "such_places_per_nm2": 1.7, "r²SCAN": {"nearest_site_of_the_clean_cell_A": 1.83, "guest_to_neighbours_A": {"Si": [1.66]}, "guest_Voronoi_volume_A3": 16.5, "largest_move_of_the_host_A": 0.22, "guest_Bader_charge_e": -0.91, "segregation_energy_eV": -3.74}}, {"form": "interstitial, 1.1 Å from the plane, towards the SiO2", "such_places_per_nm2": 1.7, "r²SCAN": {"nearest_site_of_the_clean_cell_A": 2.08, "guest_to_neighbours_A": {"Si": [1.61]}, "guest_Voronoi_volume_A3": 14.2, "largest_move_of_the_host_A": 1.23, "guest_Bader_charge_e": -0.9, "segregation_energy_eV": -3.44}}, {"form": "interstitial, 1.3 Å from the plane, towards the SiO2", "such_places_per_nm2": 1.7, "r²SCAN": {"nearest_site_of_the_clean_cell_A": 1.44, "guest_to_neighbours_A": {"Si": [1.71], "Ti": [2.06], "O": [2.33, 2.36, 2.48, 2.66, 2.86]}, "guest_Voronoi_volume_A3": 13.1, "largest_move_of_the_host_A": 0.55, "guest_Bader_charge_e": -0.88, "segregation_energy_eV": -3.42}}, {"form": "interstitial, 0.8 Å from the plane, towards the SiO2", "such_places_per_nm2": 1.7, "r²SCAN": {"nearest_site_of_the_clean_cell_A": 1.38, "guest_to_neighbours_A": {"Si": [1.62]}, "guest_Voronoi_volume_A3": 14.3, "largest_move_of_the_host_A": 0.47, "guest_Bader_charge_e": -0.91, "segregation_energy_eV": -3.32}}, {"form": "near a site of Ti, whose atom it has pushed into a hole, 1.1 Å from the plane, towards the SiO2", "such_places_per_nm2": 1.7, "r²SCAN": {"site_without_the_guest": {"neighbours": "2 O at a mean 1.97 Å and 4 Si at a mean 2.66 Å", "Voronoi_volume_A3": 11.9}, "guest_to_the_pushed_atom_A": 1.81, "guest_off_that_site_A": 0.7, "guest_to_neighbours_A": {"Ti": [1.81], "O": [2.44, 2.54, 2.61, 2.73, 2.79, 2.82]}, "guest_Voronoi_volume_A3": 15.0, "largest_move_of_the_host_but_for_the_pushed_atom_A": 1.07, "guest_Bader_charge_e": -0.73, "segregation_energy_eV": -3.32}}], "lowest_form": {"segregation_energy_eV": {"r²SCAN": -3.74, "PBEsol": -3.73, "RPBE": -3.69}, "agreement": "The methods agree on the sign. In r²SCAN, PBEsol and RPBE the interface binds the guest. They span 0.05 eV, or 1% of the largest."}, "cohesion": {"method": "The cell is parted between its two materials by 13 Å of vacuum, with a dipole correction, and relaxed. The change in the work of separation is the guest's energy on the faces less that in its lowest form at the interface (Rice and Wang's measure), so a positive one strengthens it and a negative one embrittles it. This is ideal brittle parting, with no plasticity, and it matters only as far as the guest gathers there. r²SCAN relaxed 4 of the potential's forms on the faces. The two materials stay joined at the cell's second interface.", "lab_check": "This sort missed its lab check, of the sign of a guest's effect on adhesion. With the guest in the lowest form that counted on either face, r²SCAN (in some cases r²SCAN+rVV10) had the right sign in 12 of 13 cases where it lowers a measured adhesion, and in 6 of 11 where it raises one (3 of 11 before we found values on oxides' faces unsound, and stopped counting them). With the guest kept on the wire's face those were 9 of 13 and 9 of 11. Most of the measurements are loose, and a bare face can be far more reactive than a real one.", "doubts": ["The bare oxygen-rich face is far more reactive than a real one, and the lowest way of pairing its oxygens wasn't searched for.", "Some of these results are doubtful; see the notes after them."], "with_the_guest_on_the_face_of_the_wire": {"form": "added, in the outermost plane of the face of TiSi2", "r²SCAN": {"guest_to_neighbours_A": {"Ti": [1.92, 2.07]}, "largest_move_of_the_host_A": 0.11, "guest_Bader_charge_e": -0.75, "change_in_work_function_eV": 0.35, "segregation_energy_eV": -5.58}, "change_in_work_of_separation_eV_per_guest": {"r²SCAN": -1.84, "PBEsol": -1.87, "RPBE": -1.88}, "at_this_coverage": {"r²SCAN": {"J_m2": -0.5, "percent_of_the_clean_work": -7.8}}, "agreement": "The methods agree on the sign. In r²SCAN, PBEsol and RPBE it lowers the work of this parting, which may not be the easiest. They span 0.04 eV, or 2% of the largest."}, "with_the_guest_on_the_face_of_the_other_material": "No value is given. That parting may be the easier one.", "notes_on_the_results": {"doubts": ["Relaxed again without the guest, the host of the form on the TiSi2 ends in another form, 0.34 eV below the clean parted cell in r²SCAN. The guest's energies there count from that host. If it takes that form only once the guest has gone, they're too high by as much.", "In r²SCAN and RPBE, on the faces, the cell without the guest is magnetic, which may be an artefact.", "The clean TiSi2 parts more easily within itself, so this isn't where the joint would break, and its own atoms may also gain by staying on the other face.", "So its faces are metastable, and the value of a guest that disturbs them is unsure by up to about 1.6 eV."]}}, "structure": {"about": "The lowest form at the interface, relaxed in r²SCAN, in Å, from the guest outwards. The interface is normal to z.", "cell": [[7.115, 4.132, 0.0], [-7.158, 4.132, 0.0], [-1.769, 0.437, 24.259]], "atoms": "F 0.00 0.00 0.00; Si 0.45 -0.18 -1.59; O -0.48 -0.64 2.57; O 0.64 2.63 0.48; O -2.08 -1.81 0.65; Si -1.94 -0.80 1.98; O 2.59 0.78 1.38; Si -2.09 1.42 -1.70; O -2.62 0.59 1.50; Ti -2.17 -1.48 -1.67; Si 0.35 -2.67 -1.67; Ti 0.38 2.76 -1.55; Si -1.06 -3.13 0.08; Si 2.59 1.22 -1.80; O 2.94 -1.71 0.53; Ti 2.70 -1.45 -1.71; Ti 2.60 2.34 0.32; Si 2.92 -0.70 1.85; Si -3.43 0.97 0.11; O 1.94 -1.35 2.97; O -0.36 -3.53 1.52; Ti -0.84 0.64 -3.72; Si 0.38 3.36 1.90; Si 0.52 -1.21 3.70; O -0.42 2.57 3.05; Si 1.51 -0.74 -3.87; Si -0.83 -2.09 -3.77; O -2.86 -1.46 3.14; Si 1.51 2.06 -3.81; Si -4.48 -0.10 -1.64; O 0.52 -0.22 4.98; O 0.03 -2.63 4.28; Si -1.87 2.85 3.72; Si -3.26 -0.72 -3.80; O 2.23 1.55 4.31; O 4.39 -0.73 2.51; Si -0.89 3.39 -3.76; O -2.42 1.47 4.34; Si 5.04 -0.17 -1.62; Ti 1.53 -3.47 -3.79; Si -3.21 2.04 -3.81; Ti 3.93 0.65 -3.82; O -5.21 -0.62 2.47; Si 1.41 0.98 5.58; Si -4.33 -1.20 3.75; Si -0.89 -0.74 -5.91; Ti 1.51 0.67 -5.95; Si -0.84 2.05 -5.91; Si -0.86 -3.16 5.53; Si 1.55 -2.09 -5.94; Si -3.34 0.98 5.58; O 0.45 2.10 6.21; O -4.32 -0.14 4.96; O -1.82 -2.02 6.14; Ti -3.25 0.65 -5.94; Ti -0.86 -3.48 -5.92; Si 1.46 3.40 -5.93; Si -3.20 -2.06 -5.93; O 2.91 -1.98 6.18; Si 3.86 -0.74 -5.94; O -2.37 0.42 6.74; O 2.44 0.49 6.73; O 5.35 -0.22 4.93; Si -1.79 -0.95 7.36; O 0.11 -3.66 6.72; O -0.29 -0.75 7.90; Si 2.97 -0.89 7.38; Si 0.57 3.22 7.38; Ti 0.33 -1.40 -8.05; Si 0.27 1.34 -8.08; Si -2.01 -0.03 -8.05; Si 2.74 -0.03 -8.07; Ti 2.69 2.73 -8.06; Si 2.68 -2.80 -8.08; O 2.09 -1.35 8.64; O -0.30 2.80 8.66; O 4.48 -0.73 7.91; O -2.66 -1.42 8.63; Si 0.57 -1.23 9.18; O -5.03 -0.76 7.90; Si 5.04 1.34 -8.07; Ti 5.09 -1.41 -8.05; Si -1.82 2.91 9.19; Si -4.17 -1.26 9.18; Si 0.30 -0.01 -10.20; O 0.12 -2.60 9.87; O -2.28 1.54 9.87; O 2.47 1.51 9.87; O 0.46 -0.09 10.36; Si -2.08 1.30 -10.17; Ti -2.06 -1.40 -10.25; Si 0.32 -2.83 -10.17; Si 2.68 1.30 -10.17; Ti 0.29 2.73 -10.25; Ti 2.70 -1.40 -10.25; Si 7.49 -0.02 -8.06; Si -4.45 -0.01 -10.20; O -4.27 -0.11 10.35; Si 5.06 0.00 -10.19; O 5.23 -0.08 10.37; Si -0.33 -0.17 11.87; Ti 2.12 1.01 11.65; Ti -2.63 1.02 11.65; Ti -0.23 -3.12 11.65; Si -0.07 2.44 12.06; Si 2.33 -1.70 12.06; Si -2.43 -1.69 12.06; Si 4.43 -0.17 11.88; Si -5.07 -0.17 11.86"}, "run_times": ["relaxations with the learned potential PET-MAD, which propose the guest's sites, 4 runs (96 to 108 atoms): 245 to 540 s each on 16 vCPUs (AMD EPYC, Intel Xeon).", "r²SCAN relaxation, 33 runs (96 to 109 atoms): 132 to 2,827 s each on 8 vCPUs (AMD EPYC, Intel Xeon).", "r²SCAN single point, with a search for lower electronic states, in the DFT code, 7 runs (96 to 109 atoms): 451 to 1,110 s each on 8 vCPUs (AMD EPYC, Intel Xeon).", "PBEsol stresses of the perfect crystal, for its lattice, in the DFT code (6 atoms): 76 s on 16 vCPUs (AMD EPYC).", "PBEsol single point, with a search for lower electronic states, in the DFT code, 4 runs (96 to 109 atoms): 245 to 319 s each on 8 vCPUs (AMD EPYC).", "RPBE stresses of the perfect crystal, for its lattice, in the DFT code (6 atoms): 59 s on 16 vCPUs (AMD EPYC).", "RPBE single point, with a search for lower electronic states, in the DFT code, 4 runs (96 to 109 atoms): 211 to 255 s each on 8 vCPUs (AMD EPYC).", "r²SCAN single point, with a search for lower electronic states, in the DFT code, in which at least one calculation stopped for want of memory, 2 runs (109 atoms): 526 to 1,266 s each on 8 vCPUs (AMD EPYC, Intel Xeon).", "r²SCAN single point, with a search for lower electronic states, in the DFT code, 2 runs (109 atoms): 652 to 894 s each on 16 vCPUs (Intel Xeon, Intel Xeon 6975P-C).", "r²SCAN single point, with a search for lower electronic states, in the DFT code, 3 runs (108 to 109 atoms): 37 to 68 s each on one H100.", "r²SCAN single point, with a search for lower electronic states, in the DFT code (108 atoms): 33 s on one H200.", "PBEsol single point, with a search for lower electronic states, in the DFT code, in which at least one calculation stopped for want of memory: 115 s on 8 vCPUs (Intel Xeon).", "PBEsol single point, with a search for lower electronic states, in the DFT code, 3 runs (108 to 109 atoms): 33 to 35 s each on one H100.", "RPBE single point, with a search for lower electronic states, in the DFT code, in which at least one calculation stopped for want of memory: 53 s on 8 vCPUs (AMD EPYC).", "RPBE single point, with a search for lower electronic states, in the DFT code, 2 runs (108 to 109 atoms): 24 s each on one H100.", "PBEsol single point, with a search for lower electronic states, in the DFT code (108 atoms): 3,562 s on 16 vCPUs (Intel Xeon).", "RPBE single point, with a search for lower electronic states, in the DFT code, 2 runs (108 to 109 atoms): 845 to 3,736 s each on 16 vCPUs (AMD EPYC 9755, Intel Xeon)."]}